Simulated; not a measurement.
{"formula": "C3H3O3F4", "space_group": "C2/c", "property": "band gap", "method": {"name": "HSE06, without phonons or spin–orbit coupling, but for the values that name the coupling", "program": "dft", "known_error": "In our tests on crystals of molecules or rare-gas atoms, HSE06's gap was 2 to 4.6 eV narrower than our G₀W₀'s and 3.8 narrower than one measured band gap, though 0.3 above one edge of absorption."}, "notes": ["HSE06's band edges were sought on its k-mesh, at points where the ground state's bands lie at or near their edges, and where its own levels pointed to a narrower gap. So a place that symmetry doesn't fix is usually taken from those bands, and is only rough.", "Coordinates of k are in the reciprocal axes of the conventional cell."], "structure": {"cell": {"a": 21.492, "b": 4.917, "c": 10.657, "beta": 111.86}, "sites": [["C", "8f", 0.0249, 0.2197, 0.325], ["C", "8f", 0.0984, 0.2806, 0.3415], ["C", "8f", 0.1491, 0.2025, 0.4835], ["H", "8f", 0.1774, 0.287, 0.675], ["H", "8f", 0.2086, 0.1177, 0.8589], ["H", "8f", 0.2444, 0.151, 0.1535], ["O", "8f", 0.1405, 0.3399, 0.5779], ["O", "8f", 0.1917, 0.0285, 0.4949], ["O", "8f", 0.2265, 0.2024, 0.7961], ["F", "8f", 0.0052, 0.4092, 0.3929], ["F", "8f", 0.0237, 0.0262, 0.8802], ["F", "8f", 0.1049, 0.4515, 0.8213], ["F", "8f", 0.1127, 0.8612, 0.7469]], "relaxed_in": "r²SCAN+rVV10", "starting_structure": "a measured one from the Crystallography Open Database"}, "values": {"band_gap_eV": 6.65, "gap_type": "indirect", "valence_top_at": "zone-boundary point k = (1, 0, 0)", "conduction_bottom_at": "Γ", "least_direct_gap_eV": 6.71, "least_direct_gap_at": "near k = (0.08, 0.03, 0.25)", "band_gap_with_spin_orbit_eV": 6.65}, "ground_state": {"method": "r²SCAN+rVV10", "program": "dft", "energy_above_hull_meV_per_atom": 175, "band_gap_eV": 5.25, "magnetic_order": "none"}, "notes_on_the_results": {"notes": ["Spin–orbit coupling doesn't change the gap in r²SCAN on this structure, and so is taken not to change HSE06's.", "The remaining notes are on the crystal's structure and ground state.", "Its volume ends 9% smaller and its cell's b ends 6% shorter than in the measured structure from which it began. The calculation leaves out thermal and zero-point expansion."]}, "run_times": {"this_property": ["HSE06 single point with band energies (52 atoms, 15 k-points, bands at 7 k-points): 24 s on 16 vCPUs (AMD EPYC).", "r²SCAN single point, 2 runs (52 atoms): 11 s (24 k-points) and 21 s (80 k-points) on 16 vCPUs.", "r²SCAN single point with band energies, 2 runs (52 atoms, 24 k-points): 11 s (bands at 24 k-points) and 18 s (bands at 50 k-points) on 16 vCPUs (AMD EPYC).", "r²SCAN+SOC single point with band energies (52 atoms, 24 k-points, with a search for the band edges over many further k-points): 27 s on 16 vCPUs (AMD EPYC).", "Together these used 30 vCPU-minutes.", "Of these, the runs added for a study of the band edges with spin–orbit coupling (methods run: r²SCAN, r²SCAN+SOC) used 23 vCPU-minutes.", "A calculation may also rest on runs that weren't added for it."]}}